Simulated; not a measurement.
{"formula": "Ce4O4Se3", "space_group": "Amm2", "property": "magnetic ordering temperature, exchange couplings and magnons", "method": {"name": "r²SCAN linear response, with a classical Monte Carlo", "program": "The DFT code and UppASD 6.0.2", "known_error": "Our tests had too few crystals with such spins to give its error, but a weak ferromagnet's temperature can be over ten times too high."}, "notes": ["These values belong to the calculated collinear order, which may well not be the real one, and another order would have others.", "The spins are turned slightly, with all the electrons free to relax, and the energy is mapped on E = −Σ J e·e over pairs of unit vectors, so a positive J favours parallel spins.", "The response is on a k-mesh of 192 points, with 232 empty bands and a smearing of 0.1 eV.", "The Curie–Weiss temperature is much rougher than an ordering temperature, and can have the wrong sign where couplings compete.", "An element's sites are numbered as they come in the structure.", "The remaining notes are on the crystal's structure and ground state.", "A real form can lie above another if it is made at high pressure or temperature. DFT can also misrank two forms, as r²SCAN puts rutile above anatase, and hcp Co above bcc.", "r²SCAN leaves the 4f electron of trivalent Ce at the Fermi level, which can make an insulator a metal. A partly filled 4f shell has several states in r²SCAN, and a calculation can end in one that is up to 0.1 eV per atom above the lowest.", "Without a U, r²SCAN can turn an insulating oxide or halide with moments into a metal.", "r²SCAN can give a metal moments that are too large, or that the real one lacks, and can choose the wrong order."], "caution": "Some of these results are doubtful; see the notes after them.", "structure": {"cell": {"a": 8.523, "b": 4.04, "c": 12.983}, "sites": [["Ce", "2a", 0, 0, 0], ["Ce", "2b", 0.5, 0, 0.0171], ["Ce", "4c", 0.2382, 0, 0.6852], ["O", "2a", 0, 0, 0.5885], ["O", "2b", 0.5, 0, 0.6167], ["O", "4c", 0.2449, 0, 0.0881], ["Se", "2a", 0, 0, 0.3123], ["Se", "4c", 0.3506, 0, 0.3574]], "relaxed_in": "r²SCAN", "starting_structure": "a measured one from the Crystallography Open Database"}, "values": {"curie_temperature_K": null}, "ground_state": {"method": "r²SCAN", "program": "dft", "energy_above_hull_meV_per_atom": 58, "magnetic_order": "ferromagnetic", "kind_of_order_is_decided_in_this_method": false}, "notes_on_the_results": {"notes": ["Because of the f moments of Ce, none of the figures below is given as a value.", "An oxide or a halide without a gap is often a false metal, whose couplings can be far from the real crystal's.", "In this calculation it is a metal. Its spins are Ce1 0.99, Ce2 0.95 and Ce3 1.00 μB, with what they induce around them. Spin–orbit coupling is left out, and the functional describes the f moments of Ce badly, so what follows may be far from the truth.", "The chief couplings in meV, each with the first atom's number of such neighbours: Ce2–Ce3 +0.37 (4 at 3.72 Å), +0.19 (2 at 4.85 Å); Ce1–Ce3 +0.72 (4 at 3.74 Å), +0.77 (2 at 4.56 Å); Ce1–Ce1 −0.02 (2 at 4.04 Å); Ce2–Ce2 −0.26 (2 at 4.04 Å); Ce3–Ce3 0.00 (2 at 4.04 Å), +0.52 (1 at 4.06 Å); Ce1–Ce2 +0.24 (2 at 4.27 Å). They are chosen by strength, number and nearness, and the strongest left out is Ce3–Ce3 +0.12 (2 at 5.73 Å).", "All of one atom's couplings add up to: Ce1 +5.41, Ce2 +1.82, Ce3 +4.41 meV. The model fades them out between 7 and 14 Å, and each sum is of the faded ones, though the chief couplings are given whole.", "In the model this order is stable against every small turn, so no spiral, canting or other order lies lower.", "In a classical Monte Carlo (UppASD) it orders at 12 K, against 17 K in mean field. Moments this small change their size as they turn, which the model leaves out, so the temperatures may be wrong by a factor of two or more. The Curie–Weiss temperature is +16 K.", "Magnons, by UppASD's linear spin-wave theory without anisotropy: their band is 16 meV wide, and the stiffness D of ħω = Dq² is 23 meV Å², the geometric mean of three principal values that run from 13 to 34. That is an exchange stiffness A of 0.17 pJ/m. The higher magnons would be broadened by the electrons' spin flips.", "The remaining notes are on the crystal's structure and ground state.", "The crystal lies 58 meV per atom above another structure of this formula, one built by analogy in space group Pbam.", "The magnetic order is undecided, since an order that lay near or below parallel spins in rougher runs has no final run on this structure."]}, "run_times": {"this_property": ["r²SCAN single point (22 atoms, 36 k-points, spin-polarised, light settings): 2.7 min on 16 vCPUs (AMD EPYC).", "r²SCAN single point with exchange couplings, with its SCF unconverged (22 atoms, 192 k-points, spin-polarised): 9.3 min on 32 vCPUs (AMD EPYC).", "r²SCAN single point with exchange couplings (22 atoms, 192 k-points, spin-polarised): 1.7 h on 32 vCPUs (AMD EPYC).", "UppASD, classical Heisenberg Monte Carlo temperature scan with the model's ground state and spin waves (8 spins and 800 couplings per cell, supercells of some thousands of spins): 16 s on 16 vCPUs (Intel Xeon).", "Together these used 59 vCPU-hours."]}}